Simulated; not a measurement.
{"formula": "C18H8F16I2N4", "space_group": "P-1", "property": "electric field gradients and quadrupole couplings", "method": {"name": "r²SCAN+rVV10", "program": "dft", "known_error": "In our tests on 74 crystals, 83 quadrupole couplings of various elements lay typically 10% from the measured ones, and within 25% four times in five, though small ones can be far off."}, "notes": ["The gradients are for atoms at rest. Vzz is the tensor's principal value of largest size. A coupling is the size of eQVzz/h, for the isotope's tabulated quadrupole moment Q (Stone, IAEA, INDC(NDS)-0833, 2021). A site's number counts its element's sites in the structure's order.", "Spin–orbit coupling is left out, which can move the gradients at and beside I. In our tests it moved some heavy elements' by next to nothing, and Bi's in Bi₂Se₃ by over half.", "Our tests had no ²H, and no ¹⁴N in a molecule. Where water or a CH₃, NH₃ or NH₄ group turns, a measured coupling is an average, and can be far smaller."], "caution": "Some of these results are doubtful; see the notes after them.", "structure": {"cell": {"a": 5.023, "b": 8.413, "c": 13.517, "alpha": 81.77, "beta": 86.5, "gamma": 87.98}, "sites": [["C", "2i", -0.003, 0.3625, 0.3266], ["C", "2i", 0.1056, 0.8051, 0.5273], ["C", "2i", 0.0942, 0.2565, 0.5213], ["C", "2i", 0.1984, 0.4335, 0.3688], ["C", "2i", 0.2479, 0.3786, 0.4686], ["C", "2i", 0.3409, 0.9124, 0.1885], ["C", "2i", 0.3878, 0.6852, 0.0741], ["C", "2i", 0.4278, 0.4471, 0.9672], ["C", "2i", 0.471, 0.2098, 0.8591], ["H", "2i", 0.0463, 0.6013, 0.7511], ["H", "2i", 0.1304, 0.2129, 0.5987], ["H", "2i", 0.2329, 0.8985, 0.4883], ["H", "2i", 0.3157, 0.5276, 0.3261], ["N", "2i", 0.1526, 0.7541, 0.6229], ["N", "2i", 0.4453, 0.4382, 0.5226], ["I", "2i", 0.4409, 0.9358, 0.7273], ["F", "2i", 0.1578, 0.8286, 0.2507], ["F", "2i", 0.1826, 0.6115, 0.1296], ["F", "2i", 0.2113, 1.0049, 0.1164], ["F", "2i", 0.2242, 0.3738, 0.023], ["F", "2i", 0.2768, 0.1295, 0.9157], ["F", "2i", 0.2918, 0.7829, 0.9963], ["F", "2i", 0.3612, 0.3081, 0.7834], ["F", "2i", 0.3314, 0.545, 0.8891]], "relaxed_in": "r²SCAN+rVV10", "starting_structure": "a measured one from the Crystallography Open Database"}, "values": {"sites": {"C1": {"Vzz_1e21_V_per_m2": 3.06, "asymmetry": 0.7}, "C2": {"Vzz_1e21_V_per_m2": 3.01, "asymmetry": 0.65}, "C3": {"Vzz_1e21_V_per_m2": 3.34, "asymmetry": 0.07}, "C4": {"Vzz_1e21_V_per_m2": 3.18, "asymmetry": 0.14}, "C5": {"Vzz_1e21_V_per_m2": -2.88, "asymmetry": 0.82}, "C6": {"Vzz_1e21_V_per_m2": 3.28, "asymmetry": 0.94}, "C7": {"Vzz_1e21_V_per_m2": -3.75, "asymmetry": 0.89}, "C8": {"Vzz_1e21_V_per_m2": -3.74, "asymmetry": 0.89}, "C9": {"Vzz_1e21_V_per_m2": -3.8, "asymmetry": 0.91}, "H1": {"Vzz_1e21_V_per_m2": 2.82, "asymmetry": 0.08, "isotope": "2H", "quadrupole_coupling_size_MHz": 0.195, "highest_NQR_line_MHz": 0.15}, "H2": {"Vzz_1e21_V_per_m2": 2.84, "asymmetry": 0.05, "isotope": "2H", "quadrupole_coupling_size_MHz": 0.196, "highest_NQR_line_MHz": 0.15}, "H3": {"Vzz_1e21_V_per_m2": 2.77, "asymmetry": 0.07, "isotope": "2H", "quadrupole_coupling_size_MHz": 0.192, "highest_NQR_line_MHz": 0.147}, "H4": {"Vzz_1e21_V_per_m2": 2.88, "asymmetry": 0.04, "isotope": "2H", "quadrupole_coupling_size_MHz": 0.199, "highest_NQR_line_MHz": 0.151}, "N1": {"Vzz_1e21_V_per_m2": -8.46, "asymmetry": 0.3, "isotope": "14N", "quadrupole_coupling_size_MHz": 4.18, "highest_NQR_line_MHz": 3.45}, "N2": {"Vzz_1e21_V_per_m2": -11.0, "asymmetry": 0.41, "isotope": "14N", "quadrupole_coupling_size_MHz": 5.46, "highest_NQR_line_MHz": 4.65}, "I": {"Vzz_1e21_V_per_m2": 128, "asymmetry": 0.01, "Vzz_axis": "towards a neighbouring C", "isotope": "127I", "quadrupole_coupling_size_MHz": 2132, "highest_NQR_line_MHz": 640}, "F1": {"Vzz_1e21_V_per_m2": 27.9, "asymmetry": 0.05}, "F2": {"Vzz_1e21_V_per_m2": 28.4, "asymmetry": 0.11}, "F3": {"Vzz_1e21_V_per_m2": 28.1, "asymmetry": 0.06}, "F4": {"Vzz_1e21_V_per_m2": 28.6, "asymmetry": 0.11}, "F5": {"Vzz_1e21_V_per_m2": 28.4, "asymmetry": 0.1}, "F6": {"Vzz_1e21_V_per_m2": 28.8, "asymmetry": 0.11}, "F7": {"Vzz_1e21_V_per_m2": 28.2, "asymmetry": 0.09}, "F8": {"Vzz_1e21_V_per_m2": 28.6, "asymmetry": 0.11}}}, "ground_state": {"method": "r²SCAN+rVV10", "program": "dft", "energy_above_hull_meV_per_atom": 315, "magnetic_order": "none"}, "notes_on_the_results": {"notes": ["By Löwdin's projections, I's p orbital along the axis of Vzz holds 1.01 electrons, and the two across it 1.94 each on average. These counts move charge from anions to cations, so they compare only between sites with like neighbours, and to about 0.03 electron. In our tests such counts followed large changes of a gradient, but not always those of about 10%.", "Where the asymmetry is near 1, Vzz's sign and axis say little.", "The remaining notes are on the crystal's structure and ground state.", "Its volume ends 6% smaller than in the measured structure from which it began. The calculation leaves out thermal and zero-point expansion.", "In our tests on crystals of molecules, so narrow a gap in r²SCAN+rVV10 was typically 25 to 40% narrower than HSE06's, which may itself be too narrow."]}, "run_times": {"this_property": ["r²SCAN+rVV10 single point with electric field gradients (48 atoms, 96 k-points): 29 s on 16 vCPUs (AMD EPYC).", "r²SCAN+rVV10 single point (48 atoms, 96 k-points): 48 s on 16 vCPUs (AMD EPYC).", "Together these used 21 vCPU-minutes."]}}